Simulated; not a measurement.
{"formula": "Rb2GdF5", "space_group": "Pnma", "property": "relaxed structure and formation energy", "method": {"name": "r²SCAN", "program": "dft", "known_error": "On oxides and halides in our tests, it missed measured formation enthalpies by 0.07 eV per atom and volumes by 1% on average. Its competing phases and elements may have used any of our builds. Put on one zero, their energies agreed within 0.13 meV per atom in nine of ten, but about one magnetic run in fifty ended in another state."}, "notes": ["A learned potential took the relaxation's first steps, and DFT finished it. No distortion of lower symmetry was looked for, except any that an order of spins or orbitals brings, so the crystal may be unstable against one.", "The hull is built from a list of measured and predicted phases of these elements, in the same method. Most of those were relaxed by a learned potential and then loosely by DFT, which in a few left the potential's cell as it was.", "A label such as F1 counts that element's sites, in the structure's order.", "The formation energy is relative to bcc Rb, ferromagnetic hcp Gd and F₂ molecules.", "Our list of phases has no other structure of this formula, so none was compared.", "The gap of a halide in r²SCAN is typically 25 to 35% too narrow, by our tests.", "r²SCAN can choose the wrong magnetic order, or give one to a crystal that really has none."], "caution": "Some of these results are doubtful; see the notes after them.", "structure": {"cell": {"a": 11.286, "b": 7.496, "c": 6.865}, "sites": [["Rb", "8d", 0.1705, 0.0031, 0.0387], ["Gd", "4c", 0.0026, 0.25, 0.5612], ["F", "4c", 0.014, 0.25, 0.8842], ["F", "4c", 0.1648, 0.25, 0.3757], ["F", "4c", 0.3124, 0.25, 0.8469], ["F", "8d", 0.0721, 0.5341, 0.6454]], "relaxed_in": "r²SCAN", "before_relaxation": {"source": "a guess, made by putting other elements into another crystal's structure, and relaxing or resizing it with learned potentials", "space_group": "Pnma", "cell": {"a": 11.305, "b": 7.448, "c": 6.894}, "sites": [["Rb", "8d", 0.1702, 0.0016, 0.0377], ["Gd", "4c", 0.0026, 0.25, 0.5607], ["F", "4c", 0.0142, 0.25, 0.8828], ["F", "4c", 0.163, 0.25, 0.3725], ["F", "4c", 0.3128, 0.25, 0.8471], ["F", "8d", 0.0733, 0.5346, 0.6448]]}}, "values": {"formation_energy_eV_per_atom": -3.698, "energy_above_hull_meV_per_atom": 0, "cohesive_energy_eV_per_atom": 4.94, "band_gap_eV": 6.33, "gap_is_direct": false, "least_direct_gap_eV": 6.74, "density_g_per_cm3": 4.84, "volume_Å3_per_atom": 18.15, "magnetic_order": "ferromagnetic", "kind_of_order_is_decided_in_this_method": false, "net_moment_μB_per_formula_unit": 7.0, "dimensions_of_bonding": 3, "is_polar": false, "nearest_neighbours_Å": {"Gd–F": 2.22, "Rb–F": 2.77}, "neighbours": {"Rb": "9 F (8 at 2.77 to 3.01 and 1 at 3.50 Å)", "Gd": "7 F at 2.22 to 2.34 Å", "F1": "1 Gd at 2.22 Å and 4 Rb (2 at 2.77 and 2 at 2.87 Å)", "F2": "1 Gd at 2.23 Å and 4 Rb (2 at 2.88 and 2 at 2.96 Å)", "F3": "1 Gd at 2.24 Å and 4 Rb (2 at 2.78 and 2 at 2.85 Å)", "F4": "2 Gd at 2.31 and 2.34 Å (111° apart) and 3 Rb (1 at 2.93, 1 at 3.01 and 1 at 3.50 Å)"}, "shortest_distances_of_other_pairs_Å": {"Rb–Rb": 3.7, "Gd–Gd": 3.84, "Rb–Gd": 3.87}, "lowest_mixture_of_other_formulas": [{"formula": "RbGdF4", "space_group": "Pnma", "share_of_atoms": 0.75, "formation_energy_eV_per_atom": -3.948, "structure_is_by_analogy": true}, {"formula": "RbF", "space_group": "Fm-3m", "share_of_atoms": 0.25, "formation_energy_eV_per_atom": -2.87, "structure_is_from": "the Materials Project"}], "energy_above_that_mixture_meV_per_atom": -20}, "notes_on_the_results": {"notes": ["Another state ties with parallel spins, which are shown by convention.", "The lowest orders that were compared lie within 1 meV per magnetic atom of each other, so in this method the crystal would order only below about 10 K, if at all, unless other pairs of spins couple more strongly.", "Through its 7 F, Gd shares edges with 2 Gd. That count leaves out Rb.", "The relaxed crystal is itself among the listed phases, one built by analogy with a form of Rb₂SmBr₅.", "The magnetic order is undecided, since the lowest states are too close to rank with confidence.", "The band gap runs from the top of the valence bands at Γ in the majority spin to the bottom of the conduction bands at the zone-boundary point k = (0, 0, 0.5) in the other. The least direct gap within one spin lies at a point near k = (0, 0.33, 0.4). Here k is in the reciprocal axes of the conventional cell."]}, "run_times": {"relaxation_and_ground_state": ["The learned potential PET-OMat, first guess at the structure, which DFT may not use (32 atoms): 9 s on 4 vCPUs (Intel Xeon).", "r²SCAN single point, 9 runs (32 atoms, spin-polarised): from 25 s to 52 s (both of those: 18 k-points, light settings) on 4 vCPUs (Intel Xeon), summing to 5.7 min.", "r²SCAN single point, 16 runs (spin-polarised): from 12 s (32 atoms, 18 k-points, light settings) to 76 s (32 atoms, 72 k-points) on 16 vCPUs (Intel Xeon), summing to 7.2 min.", "r²SCAN relaxation (32 atoms, 18 k-points, spin-polarised, 5 steps): 24 s on 16 vCPUs (Intel Xeon).", "r²SCAN single point with band energies, 2 runs (32 atoms, 72 k-points, spin-polarised): 91 s (bands at 32 k-points) and 93 s (bands at 56 k-points) on 16 vCPUs (Intel Xeon).", "Together these used 3.2 vCPU-hours."]}}